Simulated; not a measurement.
{"formula": "Sb8Te9", "space_group": "R-3m", "property": "band gap", "method": {"name": "HSE06, without phonons or spin–orbit coupling, but for the values that name the coupling", "program": "dft", "known_error": "In our tests HSE06 closed several narrow gaps, of up to 0.3 eV, and an optical one of 0.75 eV. A zero can also be false where the real crystal has a lower symmetry."}, "notes": ["The calculation keeps the crystal's symmetry, so it could miss a gap that needs orbitals or charges to order, or atoms to pair."], "caution": "The crystal's structure or ground state is in some doubt; see the notes after the results.", "structure": {"cell": {"a": 4.294, "c": 103.923}, "sites": [["Sb", "6c", 0, 0, 0.1179], ["Sb", "6c", 0, 0, 0.174], ["Sb", "6c", 0, 0, 0.3523], ["Sb", "6c", 0, 0, 0.4133], ["Te", "3a", 0, 0, 0], ["Te", "6c", 0, 0, 0.0637], ["Te", "6c", 0, 0, 0.2344], ["Te", "6c", 0, 0, 0.2981], ["Te", "6c", 0, 0, 0.4676]], "relaxed_in": "r²SCAN+rVV10", "starting_structure": "a measured one from the Crystallography Open Database"}, "values": {"band_gap_eV": 0.0, "band_gap_with_spin_orbit_eV": 0.0}, "ground_state": {"method": "r²SCAN+rVV10", "program": "dft", "energy_above_hull_meV_per_atom": 3, "band_gap_eV": 0.0, "band_gap_with_spin_orbit_eV": 0.0, "magnetic_order": "none"}, "notes_on_the_results": {"notes": ["The bands touch, cross or nearly do, so any gap is under 0.05 eV.", "The band edges aren't followed once the gap has closed, so how far the bands overlap or have crossed is unknown.", "When HSE06 is made self-consistent with spin–orbit coupling, any gap is still under 0.05 eV.", "The remaining notes are on the crystal's structure and ground state.", "The ground state's bands, in r²SCAN+rVV10, touch or overlap only slightly, and that functional can close a real gap."]}, "run_times": {"this_property": ["HSE06 single point with band energies (17 atoms, 49 k-points, bands at 4 k-points): 3.7 min on 32 vCPUs (Intel Xeon).", "HSE06+SOC single point with band energies (17 atoms, 49 k-points, bands at 2 k-points): 6.0 h on 8 vCPUs (AMD EPYC).", "Together these used 50 vCPU-hours."]}}